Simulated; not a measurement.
{"formula": "CuGaSe2", "space_group": "I-42d", "property": "an insulator's optical gap, which is its quasiparticle gap less the exciton's binding", "method": {"name": "G₀W₀ with the Wannier–Mott model, starting from the crystal as relaxed in r²SCAN", "program": "dft", "as_run": ["Optical gap by G₀W₀, with the Wannier–Mott model in place of the Bethe–Salpeter equation, in the DFT code, from r²SCAN's states on its structure from r²SCAN. Spin–orbit coupling, phonons and the ions' screening are left out."], "by_quantity": ["optical gap: G₀W₀ and the Wannier–Mott model, for the lowest exciton, which may be dark or indirect; with the binding by the Wannier–Mott model"], "in_general": "The lowest singlet exciton's binding energy is taken off G₀W₀'s gap from r²SCAN. Spin–orbit coupling, phonons and the ions' screening are left out. The result missed 45 measured optical gaps above 3 eV by 0.4 eV on average, against HSE06's 0.8. It averaged 0.3 eV too low above 5 eV. Those tests extrapolated the basis, where this calculation takes the DFT code's correction for it, and their errors needn't hold where compact d or f levels form a band edge. The DFT code calculates the quasiparticle levels and solves the equation. Our own scripts extrapolate both in k-points, apply the DFT code's correction for the incomplete basis, subtract the binding from the gap, and use the Wannier–Mott formula for an exciton that is too wide.", "caveats": ["No parameter was fitted to measurement, but r²SCAN is G₀W₀'s usual start here because it came nearest to measured gaps in tests, which may have included this crystal."]}, "notes": ["Optical gap by G₀W₀, with the Wannier–Mott model in place of the Bethe–Salpeter equation, in the DFT code, from r²SCAN's states on its structure from r²SCAN. Spin–orbit coupling, phonons and the ions' screening are left out."], "caution": "Some of these results are doubtful; see the notes after them.", "structure": {"cell": {"a": 5.608, "c": 11.097}, "sites": [["Cu", "4a", 0, 0, 0], ["Ga", "4b", 0, 0, 0.5], ["Se", "8d", 0.2464, 0.25, 0.125]], "relaxed_in": "r²SCAN", "starting_structure": "a measured one from the Crystallography Open Database"}, "values": {"optical_gap_by_G₀W₀_and_the_Wannier–Mott_model_in_eV": "1.33 (with the binding by the Wannier–Mott model)", "energy_of_the_lowest_direct_exciton_by_G₀W₀_and_the_Wannier–Mott_model_in_eV": 1.33, "excess_of_the_least_direct_gap_over_the_band_gap_by_G₀W₀_before_the_exciton_in_eV": 0, "binding_energy_of_the_exciton_that_the_optical_gap_counts_in_eV": "0.01 (by the Wannier–Mott model)", "band_gap_by_G₀W₀_before_the_exciton_in_eV": 1.34, "is_found_to_have_a_dark_or_weak_lowest_exciton_with_no_bright_line_within_0.4_eV_(counted_as_no_if_its_brightness_isn't_calculated)": false}, "notes_on_the_results": {"notes": ["Band gap by G₀W₀: 1.34 eV, direct, at Γ.", "The bands' curvature at r²SCAN's least direct gap suggests an exciton with a radius of 89 Å, too wide for the equation's k-meshes, so the equation wasn't tried. The Wannier–Mott model stands in, with r²SCAN's masses and an electronic permittivity of 9.47 by perturbation theory. It gives a binding energy of 0.01 eV. The exciton's brightness isn't calculated.", "Optical gap: 1.33 eV, with a numerical error of about 0.26 eV. That error's share from the basis isn't measured for this crystal, but is taken as 40% of G₀W₀'s correction for it, and at least 0.25 eV.", "The compact d levels of Cu converge very slowly with the basis in GW, so where they form a band edge, the gap rests on the DFT code's correction for that basis, and may be off by a few tenths of an eV."], "on_the_method": {"caveats": ["The bands' curvature at r²SCAN's least direct gap suggests an exciton with a radius of 89 Å, too wide for the equation's k-meshes, so the equation wasn't tried. The Wannier–Mott model stands in, with r²SCAN's masses and an electronic permittivity of 9.47 by perturbation theory. It gives a binding energy of 0.01 eV.", "The compact d levels of Cu converge very slowly with the basis in GW, so where they form a band edge, the gap rests on the DFT code's correction for that basis, and may be off by a few tenths of an eV."], "uncertainty_of_the_calculation": {"optical gap": "0.26 eV"}}}, "run_times": {"this_calculation": ["G₀W₀@r²SCAN quasiparticle energies with their ground state (8 atoms, 32 k-points, 460 bands, 100 eV screening cutoff): 2.9 min on 4 vCPUs (Intel Xeon).", "G₀W₀@r²SCAN quasiparticle energies with their ground state (8 atoms, 75 k-points, 460 bands, 100 eV screening cutoff): 6.4 min on 16 vCPUs (Intel Xeon).", "G₀W₀@r²SCAN quasiparticle energies without the basis correction, with their ground state (8 atoms, 75 k-points, 460 bands, 100 eV screening cutoff): 54 s on 4 vCPUs (Intel Xeon).", "G₀W₀@r²SCAN quasiparticle energies with the basis correction, with their ground state (8 atoms, 75 k-points, 308 bands, 100 eV screening cutoff): 56 s on 4 vCPUs (Intel Xeon).", "r²SCAN single point with band energies, 2 runs (8 atoms): 10 s (147 k-points, bands at 11 k-points) and 23 s (245 k-points, bands at 53 k-points) on 4 vCPUs (Intel Xeon).", "r²SCAN DFPT permittivity and Born charges with their ground state (8 atoms, 432 k-points, 1,152-point k-mesh for the field's response in a reduced basis): 7.7 min on 16 vCPUs (AMD EPYC).", "Together these used 4.1 vCPU-hours."]}}